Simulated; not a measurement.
{"formula": "Y5Pt3", "space_group": "P6_3/mcm", "property": "Bader charges", "method": {"name": "r²SCAN, with Bader's analysis of the density", "program": "our DFT code", "known_error": "In our tests on over 100 crystals, our DFT code's and VASP's mean charges of an element differed by 0.01 e in the median, and by about 0.3 e at most, in perchlorates, where our DFT code's match a calculation with all the electrons."}, "notes": ["A Bader charge is not an oxidation state: in a salt it's usually smaller, and in an alloy it also counts how the atoms share the space.", "Our own script averages the atoms' charges, and gives any maximum of the density on a bond between two like atoms of a non-metal or metalloid to those atoms.", "Electrons between the atoms, as in an electride, count as an atom's unless the density has a maximum there.", "The values leave out spin–orbit coupling.", "The remaining notes are on the crystal's structure and ground state.", "A real form can lie above another if it is made at high pressure or temperature. DFT can also misrank two forms, as r²SCAN puts rutile above anatase, and hcp Co above bcc."], "structure": {"cell": {"a": 8.445, "c": 6.193}, "sites": [["Y", "4d", "1/3", "2/3", 0], ["Y", "6g", 0.248, 0, 0.25], ["Pt", "6g", 0.6055, 0, 0.25]], "relaxed_in": "r²SCAN", "starting_structure": "a calculated one from the Materials Project"}, "values": {"mean_charges_e": {"Y": 1.49, "Pt": -2.4}, "mean_basin_volumes_Å3": {"Y": 17.3, "Pt": 33.9}, "electrons_outside_the_atoms_per_formula_unit": 0.25}, "ground_state": {"method": "r²SCAN", "program": "our DFT code", "energy_above_hull_meV_per_atom": 41, "magnetic_order": "none"}, "notes_on_the_results": {"notes": ["The density has maxima away from the nuclei, whose 0.25 electrons per formula unit belong to no atom.", "The remaining notes are on the crystal's structure and ground state.", "The crystal lies 41 meV per atom above another structure of this formula, one from Alexandria in space group P4/ncc."]}, "run_times": {"this_property": ["Our DFT code, r²SCAN single point with Bader charges (16 atoms, 288 k-points): 44 s on 4 vCPUs (AMD EPYC)."]}}